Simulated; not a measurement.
{"formula": "Mg2Zr2Ag", "space_group": "I4/mmm", "property": "optical response and colour of a metal", "method": {"name": "r²SCAN", "program": "dft", "known_error": "In our tests on 21 metals, its reflectance near 633 nm missed the measured one by 4 percentage points in the median, but by 19 to 28 in copper, TiN and AuAl₂, and in an earlier test by 38 in VN."}, "notes": ["The spectrum is that of independent particles, without local fields or spin–orbit coupling. The free electrons' damping isn't calculated, but taken as 0.1 eV. The transitions between bands are smeared by 0.1 eV, and their lifetimes, which would smooth peaks and dips, are left out.", "A reflectance is a flat surface's at normal incidence, and the colour is that of its mirror reflection in daylight. They and ε are means over polarisations. The film is free-standing and has that mean ε, and the sunlight is AM1.5G. The sphere is far smaller than the wavelength, and a value for a range is a mean over photon energy. The dip is the lowest clear local minimum from 390 to 750 nm, and its place is only rough.", "r²SCAN puts the filled d bands of Ag too high, so any transitions from them begin too low, in a true metal by some tenths of an eV.", "The lowest plasmon is taken as the first energy at which ε₁ rises through zero with an ε₂ under 2, or under 5 if that zero is sharp. The strongest peak of energy loss can lie far higher. Over 8 eV ε₁ often grazes zero, so the plasmon can be many eV wide, and another zero could have counted. Its energy hasn't been tested against measurement."], "structure": {"cell": {"a": 3.136, "c": 21.47}, "sites": [["Mg", "4e", 0, 0, 0.4161], ["Zr", "4e", 0, 0, 0.1982], ["Ag", "2a", 0, 0, 0]], "relaxed_in": "r²SCAN", "starting_structure": "a calculated one from the Alexandria database"}, "values": {"unscreened_plasma_energy_of_free_electrons_eV": 4.45, "least_unscreened_plasma_energy_over_polarisations_eV": 3.63, "polarisation_of_plasmon_and_onset": "across c", "lowest_plasmon_eV": 11.0, "interband_onset_eV": null, "reflectance_percent": {"450 nm": 65, "550 nm": 59, "633 nm": 66, "650 nm": 66}, "permittivity_at_633_nm": {"ε1": -10, "ε2": 23}, "dip_in_reflectance": {"wavelength_nm": 520, "reflectance_percent": 58}, "interband_ε2": {"0.5 eV": 41, "0.75 eV": 39, "1 eV": 41, "1.25 eV": 39, "1.5 eV": 35, "2 eV": 21, "3 eV": 12, "5 eV": 5.9}, "plasmonic_quality_−ε1/ε2_at_633_nm": 0.46, "colour_CIELAB": {"L*": 82, "a*": 5, "b*": -3, "C*": 6}, "sunlight_absorbed_by_an_opaque_piece_percent": 35, "daylight_through_a_10_nm_film_percent": 21, "width_of_hyperbolic_range_eV": 0.0, "absorption_of_a_small_sphere_in_water_um2_per_um3": {"400 to 700 nm": 13, "700 to 1350 nm": 3.9}, "mean_interband_ε2_from_800_to_2500_nm": 39}, "ground_state": {"method": "r²SCAN", "program": "dft", "energy_above_hull_meV_per_atom": 2, "magnetic_order": "none"}, "notes_on_the_results": {"notes": ["The free electrons' plasma energy is 4.45 eV (4.8 across c and 3.6 along c). The plasmon is given for light polarised across c, where the crystal conducts best. With the transitions between bands, the lowest plasmon lies at 11.00 eV, where that polarisation's ε₁ rises through zero and ε₂, with the free electrons' part, is 0.98.", "For light polarised across c, the ε₂ of the transitions between bands is already over 1 at 0.3 eV, the lowest energy that is looked at, so no onset is given. A clear window, in which it stays under 1 just above the plasmon, is looked for only where the plasmon lies under 5 eV.", "At 633 nm, depending on the polarisation, it reflects 64% across c and 69% along c, a contrast of 6 points by the unrounded values.", "The absorption of a small sphere of it in water has no strong, clear peak between 0.5 and 5 eV, but rises to 90 μm² per μm³ by 5 eV. The sphere's plasmon needs ε₁ near −3.5 and a small ε₂.", "From 0.59 eV to 1.55 eV, ε₁ is negative for one polarisation and positive for another. But to count as hyperbolic it has to be larger in size than ε₂ in both, and no such range is 0.05 eV wide. Within that stretch it comes nearest at 0.73 eV, where ε is −13 + 43i across c and 12 + 43i along c."]}, "run_times": {"this_property": ["r²SCAN single point with independent-particle optics (5 atoms, 675 k-points, 41 empty bands): 3.8 min on 4 vCPUs (AMD EPYC)."]}}